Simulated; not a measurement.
{"formula": "VCu5Al2", "space_group": "P4/mmm", "property": "magnetic ground state among collinear orders", "method": {"name": "r²SCAN", "program": "dft", "known_error": "On metals of V to Ni other than oxides and halides in our tests, it told rightly whether a magnet has a net moment or is an antiferromagnet in 82 of 96, made strong magnets' net moments 14% too large on average, and gave moments to 13 of 22 that have no magnetic order. Its competing phases and elements may have used any of our builds. Put on one zero, their energies agreed within 0.13 meV per atom in nine of ten, but about one magnetic run in fifty ended in another state."}, "notes": ["The moments are spins alone, and a site's is that within a sphere whose radius is about 0.4 of its atom's shortest bond.", "Plain r²SCAN's moments in the antiferromagnetic metals that we tested were about right where the measured ones are large, but 1 to 2 μB too high where those are about 2 μB or less. Plain r²SCAN also gives moments, small or large, to many metals that have no magnetic order."], "caution": "Some of these results are doubtful; see the notes after them.", "structure": {"cell": {"a": 4.12, "c": 5.946}, "sites": [["V", "1a", 0, 0, 0], ["Cu", "1d", 0.5, 0.5, 0.5], ["Cu", "4i", 0, 0.5, 0.257], ["Al", "1b", 0, 0, 0.5], ["Al", "1c", 0.5, 0.5, 0]], "relaxed_in": "r²SCAN", "starting_structure": "a calculated one from the Open Quantum Materials Database"}, "values": {"magnetic_order": "antiferromagnetic", "kind_of_order_is_decided_in_this_method": true, "net_moment_μB_per_formula_unit": 0.0, "site_moments_μB": {"V": [1.88, -1.88]}, "list_of_orders": [{"order": "the ground state's order (spins opposed in all of the V–V pairs at 4.09 Å and all at 6.02 Å)", "energy_meV_per_magnetic_atom": -105}, {"order": "spins opposed in half of the V–V pairs at 4.09 Å and all at 6.02 Å", "energy_meV_per_magnetic_atom": -65}, {"order": "spins opposed in half of the V–V pairs at 4.09 Å and none at 6.02 Å", "energy_meV_per_magnetic_atom": -39}, {"order": "parallel spins (1.4 μB on V)", "energy_meV_per_magnetic_atom": 0}]}, "ground_state": {"method": "r²SCAN", "program": "dft", "energy_above_hull_meV_per_atom": 65}, "notes_on_the_results": {"notes": ["By their coarse meshes of k-points, the list's energies can be several meV off.", "Spins are opposed in all of the V–V pairs at 4.12 Å and in none at 5.83 Å. The spins form alternating (111) layers, 2.6 Å apart.", "This is the lowest state found from seven collinear starts. The list's distances and energies, per V, are from rougher runs with fewer k-points, on the structure relaxed from parallel spins. With the two compared states relaxed and with the full k-points, this state lies 105 meV per V below parallel spins. The list leaves out further states, from +4.4 up."]}}